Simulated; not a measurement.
{"formula": "AlTi4Te8", "space_group": "F-43m", "property": "band gap", "method": {"name": "HSE06, without phonons or spin–orbit coupling", "program": "dft", "known_error": "In our tests on 44 magnetic insulators of 3d metals, HSE06 missed the measured gap, mostly an edge of absorption, by 0.7 eV on average, and was usually too wide."}, "notes": ["Whether the gap is direct is judged in the zone of the magnetic cell, which is twice as large as the crystal's primitive cell and folds its bands.", "Spin–orbit coupling, which is left out, may narrow or close this gap.", "In our tests on 257 tellurides, it took 0.2 eV off the gap in the median, and up to 0.6.", "HSE06 can hold up moments and open a false gap in a compound that is really a metal, as many with one d electron or a mixed valence are.", "HSE06 with spin–orbit coupling isn't set up here for magnets.", "The remaining notes are on the crystal's structure and ground state.", "r²SCAN+rVV10 can choose the wrong magnetic order, or give one to a crystal that really has none."], "caution": "Some of these results are doubtful; see the notes after them.", "structure": {"cell": {"a": 11.261}, "sites": [["Al", "4a", 0, 0, 0], ["Ti", "16e", 0.3917, 0.3917, 0.3917], ["Te", "16e", 0.1346, 0.1346, 0.1346], ["Te", "16e", 0.6304, 0.6304, 0.6304]], "relaxed_in": "r²SCAN+rVV10", "starting_structure": "a calculated one, made by putting other elements into a structure from the Materials Project or the Crystallography Open Database and relaxing it with the learned potential PET-OMat"}, "values": {"band_gap_eV": 0.56, "gap_type": "direct", "least_direct_gap_eV": 0.56, "band_gap_with_spin_orbit_eV": null, "sizes_of_the_largest_moments_within_atomic_spheres_μB": {"Ti": 0.75}}, "ground_state": {"method": "r²SCAN+rVV10", "program": "dft", "energy_above_hull_meV_per_atom": 7, "band_gap_eV": 0.12, "band_gap_with_spin_orbit_eV": 0.0, "magnetic_order": "antiferromagnetic"}, "notes_on_the_results": {"notes": ["HSE06's state is the lower of two that were found with the d or f orbitals filled differently, by 12 meV per atom.", "The remaining notes are on the crystal's structure and ground state.", "In its magnetic order, a distortion strains the crystal by up to 0.2% and shifts atoms by up to 0.09 Å, which is averaged out in the structure that is given.", "Calculated moments can open a gap as narrow as this crystal's in one that is really a metal, as r²SCAN's do in TaSe₂, though a real gap may also be wider."]}, "run_times": {"this_property": ["HSE06 single point with band energies, 3 runs (26 atoms, 16 k-points, spin-polarised): from 2.2 min (bands at 4 k-points) to 9.4 min (bands at 7 k-points) on 32 vCPUs (AMD EPYC), summing to 20 min.", "PBEsol+U single point (26 atoms, 4 k-points, spin-polarised): 30 s on 4 vCPUs (AMD EPYC).", "PBEsol+U search for the lowest filling of the orbitals (26 atoms, 4 k-points, spin-polarised, light settings): 23 min on 4 vCPUs (AMD EPYC).", "PBEsol+U single point (26 atoms, 4 k-points, spin-polarised): 34 s on 4 vCPUs (AMD EPYC).", "Together these used 12 vCPU-hours."]}}